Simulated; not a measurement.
{"material": "amorphous Sr₀.₆Si₀.₄O₁.₄ on 4H-SiC", "family": "amorphous insulators on GaN and silicon carbide", "design": {"channel": "4H-SiC", "host": "Sr", "guest": "Si", "share": 0.4, "nitrogen": 0}, "what": "one periodic stack of amorphous Sr₀.₆Si₀.₄O₁.₄ and 4H-SiC(0001), with two interfaces", "formula": "Sr25C120H24O71Si137", "method": "Quenched from the melt with the learned potential PET-MAD, and partly relaxed in r²SCAN with the channel's inner planes held. The barriers use this stack's line-up, HSE06 edges for the channel, and dielectric-dependent PBE0 edges for the vibrating glass. The channel is two mirrored halves, whose backs are capped with hydrogen and face each other across a gap.", "check_against_measurements": {"summary": "Barriers for holes were compared with 18 photoemission values from three groups, mostly of simple oxides on GaN. A change of insulator within one group's values was 0.63 eV off, against 1.03 eV for predicting no change, but among the metal oxides alone it was hardly better than predicting no change. Barriers for electrons failed the same check (1.6 eV off, no better than no change), and oxynitrides, the interface's own dipole and the other properties are unchecked.", "properties": {"barrier for holes": {"bar": "missed, with an error in a change of 0.63 eV, where 0.5 was allowed and predicting no change gives 1.03", "least_change_taken_as_resolved": "0.65 eV"}}, "failed": {"barrier for electrons": "an error in a change of 1.63 eV, against a bar of 0.50 and 1.60 for predicting no change"}}, "known_limit": "Against 12 measured cases on GaN and SiC, ten of this method's conduction edges were within about 0.8 eV, as often high as low. MgO's was about 3 eV too low, and that of an oxide of Al and Ti 1.5 eV too high. So a change in the barrier for electrons between insulators was no better than predicting none.", "caveats": ["By our own rule, a cell is partly crystallised if its cations' strongest Bragg peak is over half a perfect crystal's. Glassy ones have 0.15 to 0.4 of it, and some lie between.", "The hybrid's gaps of these glasses can miss those of real films by about 2 eV either way. Silica's is 9.9 eV against a measured 8.9 (Afanas'ev and Stesmans, 2000), and MgO's barriers on GaN are 2.3 eV for holes and 0.1 for electrons, against a measured 1.2 and 2.8 (Supardan and colleagues, 2019)."], "quench_ps": 13.8, "partly_crystallised": false, "strongest_bragg_peak_of_the_cations": 0.206, "barriers_ev": {"electrons": 1.259, "holes": 1.973}, "r2scan_gap_at_one_k_point_ev": 3.081, "largest_force_left_ev_angstrom": 0.146, "structure_from_learned_potential": {"lattice_angstrom": [[9.228, 5.328, 0.0], [-9.228, 5.328, 0.0], [0.0, 0.0, 47.404]], "sites_fractional": [["Si", 0.9986, 0.5049, 0.5759], ["Si", 0.165, 0.8341, 0.5807], ["Si", 0.0009, 0.0045, 0.5764], ["Si", 0.1645, 0.3347, 0.5769], ["Si", 0.3293, 0.665, 0.5807], ["Si", 0.3355, 0.1746, 0.5797], ["Si", 0.5044, 0.5077, 0.5795], ["Si", 0.6697, 0.8373, 0.5801], ["Si", 0.4981, 0.0034, 0.5816], ["Si", 0.667, 0.3411, 0.5761], ["Si", 0.8323, 0.6735, 0.5741], ["Si", 0.8321, 0.169, 0.5767], ["C", 0.1669, 0.6698, 0.5654], ["C", 0.3326, 0.0032, 0.5669], ["C", 0.1675, 0.1702, 0.5645], ["C", 0.3322, 0.501, 0.5659], ["C", 0.499, 0.8355, 0.5675], ["C", 0.5006, 0.3383, 0.5649], ["C", 0.6661, 0.6726, 0.564], ["C", 0.8335, 0.0037, 0.5644], ["C", 0.6652, 0.1698, 0.5661], ["C", 0.8332, 0.5048, 0.5627], ["C", 0.0025, 0.8391, 0.5647], ["C", 0.9987, 0.3366, 0.5645], ["Si", 0.1675, 0.6679, 0.5254], ["Si", 0.3333, 0.0002, 0.5263], ["Si", 0.1673, 0.1673, 0.5248], ["Si", 0.3333, 0.5004, 0.5255], ["Si", 0.4993, 0.8335, 0.5264], ["Si", 0.4997, 0.3341, 0.5251], ["Si", 0.6657, 0.6677, 0.5247], ["Si", 0.8328, 0.0, 0.5247], ["Si", 0.6656, 0.1663, 0.5252], ["Si", 0.8331, 0.5006, 0.5237], ["Si", 0.0013, 0.8349, 0.5247], ["Si", 0.0, 0.3339, 0.5245], ["C", 0.1667, 0.5, 0.5118], ["C", 0.3333, 0.8333, 0.5118], ["C", 0.1667, 1.0, 0.5118], ["C", 0.3333, 0.3333, 0.5118], ["C", 0.5, 0.6667, 0.5118], ["C", 0.5, 0.1667, 0.5118], ["C", 0.6667, 0.5, 0.5118], ["C", 0.8333, 0.8333, 0.5118], ["C", 0.6667, 1.0, 0.5118], ["C", 0.8333, 0.3333, 0.5118], ["C", 0.0, 0.6667, 0.5118], ["C", 0.0, 0.1667, 0.5118], ["Si", 0.1667, 0.5, 0.4719], ["Si", 0.3333, 0.8333, 0.4719], ["Si", 0.1667, 1.0, 0.4719], ["Si", 0.3333, 0.3333, 0.4719], ["Si", 0.5, 0.6667, 0.4719], ["Si", 0.5, 0.1667, 0.4719], ["Si", 0.6667, 0.5, 0.4719], ["Si", 0.8333, 0.8333, 0.4719], ["Si", 0.6667, 1.0, 0.4719], ["Si", 0.8333, 0.3333, 0.4719], ["Si", 0.0, 0.6667, 0.4719], ["Si", 0.0, 0.1667, 0.4719], ["C", 0.1667, 0.6667, 0.4586], ["C", 0.3333, 0.0, 0.4586], ["C", 0.1667, 0.1667, 0.4586], ["C", 0.3333, 0.5, 0.4586], ["C", 0.5, 0.8333, 0.4586], ["C", 0.5, 0.3333, 0.4586], ["C", 0.6667, 0.6667, 0.4586], ["C", 0.8333, 0.0, 0.4586], ["C", 0.6667, 0.1667, 0.4586], ["C", 0.8333, 0.5, 0.4586], ["C", 0.0, 0.8333, 0.4586], ["C", 0.0, 0.3333, 0.4586], ["Si", 0.1667, 0.6667, 0.4187], ["Si", 0.3333, 0.0, 0.4187], ["Si", 0.1667, 0.1667, 0.4187], ["Si", 0.3333, 0.5, 0.4187], ["Si", 0.5, 0.8333, 0.4187], ["Si", 0.5, 0.3333, 0.4187], ["Si", 0.6667, 0.6667, 0.4187], ["Si", 0.8333, 0.0, 0.4187], ["Si", 0.6667, 0.1667, 0.4187], ["Si", 0.8333, 0.5, 0.4187], ["Si", 0.0, 0.8333, 0.4187], ["Si", 0.0, 0.3333, 0.4187], ["C", 1.0, 0.5, 0.4056], ["C", 0.1667, 0.8333, 0.4056], ["C", 0.0, 0.0, 0.4056], ["C", 0.1667, 0.3333, 0.4056], ["C", 0.3333, 0.6667, 0.4056], ["C", 0.3333, 0.1667, 0.4056], ["C", 0.5, 0.5, 0.4056], ["C", 0.6667, 0.8333, 0.4056], ["C", 0.5, 1.0, 0.4056], ["C", 0.6667, 0.3333, 0.4056], ["C", 0.8333, 0.6667, 0.4056], ["C", 0.8333, 0.1667, 0.4056], ["Si", 1.0, 0.5, 0.3656], ["Si", 0.1667, 0.8333, 0.3656], ["Si", 0.0, 0.0, 0.3656], ["Si", 0.1667, 0.3333, 0.3656], ["Si", 0.3333, 0.6667, 0.3656], ["Si", 0.3333, 0.1667, 0.3656], ["Si", 0.5, 0.5, 0.3656], ["Si", 0.6667, 0.8333, 0.3656], ["Si", 0.5, 1.0, 0.3656], ["Si", 0.6667, 0.3333, 0.3656], ["Si", 0.8333, 0.6667, 0.3656], ["Si", 0.8333, 0.1667, 0.3656], ["C", 0.1667, 0.6667, 0.3523], ["C", 0.3333, 0.0, 0.3523], ["C", 0.1667, 0.1667, 0.3523], ["C", 0.3333, 0.5, 0.3523], ["C", 0.5, 0.8333, 0.3523], ["C", 0.5, 0.3333, 0.3523], ["C", 0.6667, 0.6667, 0.3523], ["C", 0.8333, 0.0, 0.3523], ["C", 0.6667, 0.1667, 0.3523], ["C", 0.8333, 0.5, 0.3523], ["C", 0.0, 0.8333, 0.3523], ["C", 0.0, 0.3333, 0.3523], ["H", 0.1667, 0.6667, 0.3298], ["H", 0.3333, 0.0, 0.3298], ["H", 0.1667, 0.1667, 0.3298], ["H", 0.3333, 0.5, 0.3298], ["H", 0.5, 0.8333, 0.3298], ["H", 0.5, 0.3333, 0.3298], ["H", 0.6667, 0.6667, 0.3298], ["H", 0.8333, 0.0, 0.3298], ["H", 0.6667, 0.1667, 0.3298], ["H", 0.8333, 0.5, 0.3298], ["H", 0.0, 0.8333, 0.3298], ["H", 0.0, 0.3333, 0.3298], ["Si", 0.0024, 0.4941, 0.9982], ["Si", 0.1655, 0.8336, 0.9969], ["Si", 0.9982, 0.9992, 0.9973], ["Si", 0.166, 0.3322, 0.0002], ["Si", 0.3339, 0.666, 0.9973], ["Si", 0.3378, 0.1682, 0.0011], ["Si", 0.5029, 0.5024, 0.0011], ["Si", 0.6691, 0.8323, 0.0005], ["Si", 0.5032, 0.0055, 0.0012], ["Si", 0.6714, 0.3372, 0.0019], ["Si", 0.8355, 0.6679, 0.0008], ["Si", 0.8342, 0.1656, 0.0022], ["C", 0.1663, 0.6655, 0.011], ["C", 0.3333, 0.9993, 0.013], ["C", 0.1686, 0.1659, 0.012], ["C", 0.3341, 0.4999, 0.0124], ["C", 0.5012, 0.8351, 0.0118], ["C", 0.5028, 0.3356, 0.0139], ["C", 0.6683, 0.6667, 0.0145], ["C", 0.8335, 0.9985, 0.0134], ["C", 0.6686, 0.169, 0.0144], ["C", 0.8391, 0.5017, 0.0124], ["C", 0.0014, 0.8348, 0.0122], ["C", 0.0018, 0.3325, 0.0144], ["Si", 0.1663, 0.6664, 0.0519], ["Si", 0.3326, 0.9992, 0.053], ["Si", 0.1666, 0.1661, 0.0527], ["Si", 0.3331, 0.5001, 0.0528], ["Si", 0.4998, 0.8335, 0.0527], ["Si", 0.5002, 0.3338, 0.0537], ["Si", 0.6671, 0.6669, 0.0537], ["Si", 0.8336, 0.9993, 0.0532], ["Si", 0.6668, 0.1669, 0.0539], ["Si", 0.8352, 0.5007, 0.053], ["Si", 0.0005, 0.8339, 0.0524], ["Si", 0.0008, 0.3339, 0.0536], ["C", 0.1667, 0.5, 0.0663], ["C", 0.3333, 0.8333, 0.0663], ["C", 0.1667, 1.0, 0.0663], ["C", 0.3333, 0.3333, 0.0663], ["C", 0.5, 0.6667, 0.0663], ["C", 0.5, 0.1667, 0.0663], ["C", 0.6667, 0.5, 0.0663], ["C", 0.8333, 0.8333, 0.0663], ["C", 0.6667, 1.0, 0.0663], ["C", 0.8333, 0.3333, 0.0663], ["C", 0.0, 0.6667, 0.0663], ["C", 0.0, 0.1667, 0.0663], ["Si", 0.1667, 0.5, 0.1062], ["Si", 0.3333, 0.8333, 0.1062], ["Si", 0.1667, 1.0, 0.1062], ["Si", 0.3333, 0.3333, 0.1062], ["Si", 0.5, 0.6667, 0.1062], ["Si", 0.5, 0.1667, 0.1062], ["Si", 0.6667, 0.5, 0.1062], ["Si", 0.8333, 0.8333, 0.1062], ["Si", 0.6667, 1.0, 0.1062], ["Si", 0.8333, 0.3333, 0.1062], ["Si", 0.0, 0.6667, 0.1062], ["Si", 0.0, 0.1667, 0.1062], ["C", 0.1667, 0.6667, 0.1195], ["C", 0.3333, 0.0, 0.1195], ["C", 0.1667, 0.1667, 0.1195], ["C", 0.3333, 0.5, 0.1195], ["C", 0.5, 0.8333, 0.1195], ["C", 0.5, 0.3333, 0.1195], ["C", 0.6667, 0.6667, 0.1195], ["C", 0.8333, 0.0, 0.1195], ["C", 0.6667, 0.1667, 0.1195], ["C", 0.8333, 0.5, 0.1195], ["C", 0.0, 0.8333, 0.1195], ["C", 0.0, 0.3333, 0.1195], ["Si", 0.1667, 0.6667, 0.1594], ["Si", 0.3333, 0.0, 0.1594], ["Si", 0.1667, 0.1667, 0.1594], ["Si", 0.3333, 0.5, 0.1594], ["Si", 0.5, 0.8333, 0.1594], ["Si", 0.5, 0.3333, 0.1594], ["Si", 0.6667, 0.6667, 0.1594], ["Si", 0.8333, 0.0, 0.1594], ["Si", 0.6667, 0.1667, 0.1594], ["Si", 0.8333, 0.5, 0.1594], ["Si", 0.0, 0.8333, 0.1594], ["Si", 0.0, 0.3333, 0.1594], ["C", 1.0, 0.5, 0.1725], ["C", 0.1667, 0.8333, 0.1725], ["C", 0.0, 0.0, 0.1725], ["C", 0.1667, 0.3333, 0.1725], ["C", 0.3333, 0.6667, 0.1725], ["C", 0.3333, 0.1667, 0.1725], ["C", 0.5, 0.5, 0.1725], ["C", 0.6667, 0.8333, 0.1725], ["C", 0.5, 1.0, 0.1725], ["C", 0.6667, 0.3333, 0.1725], ["C", 0.8333, 0.6667, 0.1725], ["C", 0.8333, 0.1667, 0.1725], ["Si", 1.0, 0.5, 0.2125], ["Si", 0.1667, 0.8333, 0.2125], ["Si", 0.0, 0.0, 0.2125], ["Si", 0.1667, 0.3333, 0.2125], ["Si", 0.3333, 0.6667, 0.2125], ["Si", 0.3333, 0.1667, 0.2125], ["Si", 0.5, 0.5, 0.2125], ["Si", 0.6667, 0.8333, 0.2125], ["Si", 0.5, 1.0, 0.2125], ["Si", 0.6667, 0.3333, 0.2125], ["Si", 0.8333, 0.6667, 0.2125], ["Si", 0.8333, 0.1667, 0.2125], ["C", 0.1667, 0.6667, 0.2258], ["C", 0.3333, 0.0, 0.2258], ["C", 0.1667, 0.1667, 0.2258], ["C", 0.3333, 0.5, 0.2258], ["C", 0.5, 0.8333, 0.2258], ["C", 0.5, 0.3333, 0.2258], ["C", 0.6667, 0.6667, 0.2258], ["C", 0.8333, 0.0, 0.2258], ["C", 0.6667, 0.1667, 0.2258], ["C", 0.8333, 0.5, 0.2258], ["C", 0.0, 0.8333, 0.2258], ["C", 0.0, 0.3333, 0.2258], ["H", 0.1667, 0.6667, 0.2483], ["H", 0.3333, 0.0, 0.2483], ["H", 0.1667, 0.1667, 0.2483], ["H", 0.3333, 0.5, 0.2483], ["H", 0.5, 0.8333, 0.2483], ["H", 0.5, 0.3333, 0.2483], ["H", 0.6667, 0.6667, 0.2483], ["H", 0.8333, 0.0, 0.2483], ["H", 0.6667, 0.1667, 0.2483], ["H", 0.8333, 0.5, 0.2483], ["H", 0.0, 0.8333, 0.2483], ["H", 0.0, 0.3333, 0.2483], ["O", 0.3415, 0.1614, 0.8568], ["O", 0.1178, 0.6713, 0.7982], ["O", 0.2568, 0.9141, 0.7313], ["Sr", 0.1733, 0.0839, 0.9282], ["Sr", 0.2404, 0.4843, 0.8154], ["O", 0.0074, 0.8966, 0.8995], ["O", 0.3705, 0.1803, 0.9658], ["Sr", 0.3443, 0.3896, 0.645], ["O", 0.7016, 0.7895, 0.8329], ["O", 0.9743, 0.2444, 0.9207], ["O", 0.4063, 0.9887, 0.8309], ["O", 0.8774, 0.4153, 0.7466], ["Sr", 0.6704, 0.5483, 0.8348], ["O", 0.5146, 0.1853, 0.9201], ["O", 0.1685, 0.8426, 0.963], ["O", 0.8484, 0.5488, 0.6548], ["O", 0.8352, 0.6643, 0.6089], ["O", 0.3123, 0.648, 0.6148], ["O", 0.5166, 0.5216, 0.6128], ["Sr", 0.1171, 0.4573, 0.7272], ["O", 0.9915, 0.0036, 0.9638], ["Sr", 0.5436, 0.892, 0.8544], ["Si", 0.8243, 0.9615, 0.8354], ["O", 0.5688, 0.543, 0.777], ["O", 0.5455, 0.4825, 0.6883], ["Sr", 0.9803, 0.705, 0.7627], ["Si", 0.0317, 0.0179, 0.7894], ["O", 0.6763, 0.671, 0.92], ["O", 0.9993, 0.1975, 0.7129], ["Si", 0.4768, 0.1524, 0.8412], ["Si", 0.9157, 0.1952, 0.6848], ["O", 0.8337, 0.5331, 0.7985], ["Sr", 0.8657, 0.2267, 0.7815], ["O", 0.5518, 0.3864, 0.8808], ["Si", 0.8359, 0.5244, 0.622], ["O", 0.9932, 0.4567, 0.9633], ["Sr", 0.1373, 0.0865, 0.7299], ["O", 0.5616, 0.2776, 0.8188], ["Si", 0.6705, 0.6627, 0.9529], ["O", 0.5206, 0.6353, 0.7291], ["O", 0.1671, 0.9926, 0.7843], ["Sr", 0.9357, 0.3146, 0.8739], ["Sr", 0.6618, 0.8328, 0.778], ["O", 0.4225, 0.7403, 0.8961], ["Sr", 0.3441, 0.5105, 0.9232], ["O", 0.1581, 0.5123, 0.891], ["Sr", 0.1354, 0.6077, 0.6527], ["O", 0.9878, 0.1418, 0.6579], ["O", 0.3356, 0.1941, 0.6134], ["Sr", 0.679, 0.2082, 0.6475], ["O", 0.0626, 0.1754, 0.7791], ["O", 0.8419, 0.1748, 0.9679], ["O", 0.9721, 0.5039, 0.6109], ["Si", 0.3782, 0.3217, 0.8699], ["O", 0.1321, 0.3094, 0.6126], ["O", 0.5081, 0.018, 0.6162], ["O", 0.3556, 0.575, 0.6814], ["Sr", 0.3352, 0.9099, 0.784], ["Si", 0.5136, 0.6204, 0.6944], ["Si", 0.2624, 0.6734, 0.8793], ["O", 0.4275, 0.3504, 0.7361], ["O", 0.6407, 0.7607, 0.6798], ["Si", 0.6199, 0.2905, 0.8933], ["O", 0.3013, 0.6871, 0.846], ["O", 0.9041, 0.8935, 0.7687], ["O", 0.8127, 0.6589, 0.9659], ["O", 0.7415, 0.0874, 0.6824], ["Si", 0.184, 0.8301, 0.7018], ["O", 0.1443, 0.3272, 0.9653], ["Sr", 0.1234, 0.8885, 0.8547], ["O", 0.584, 0.0116, 0.7626], ["Si", 0.4621, 0.3189, 0.7029], ["O", 0.2994, 0.4896, 0.7627], ["O", 0.3889, 0.4307, 0.8459], ["O", 0.283, 0.2935, 0.8974], ["O", 0.0882, 0.6554, 0.7069], ["Sr", 0.8452, 0.8123, 0.6509], ["Si", 0.5215, 0.1909, 0.954], ["Sr", 0.8251, 0.4726, 0.7023], ["O", 0.5228, 0.5201, 0.966], ["O", 0.9998, 0.022, 0.6121], ["Si", 0.975, 0.5595, 0.8178], ["O", 0.6915, 0.8467, 0.6139], ["Si", 0.9894, 0.1611, 0.6243], ["O", 0.6609, 0.3293, 0.9669], ["Sr", 0.8292, 0.9486, 0.9156], ["O", 0.7613, 0.0325, 0.8133], ["O", 0.3152, 0.8626, 0.6786], ["Sr", 0.5332, 0.0115, 0.7161], ["Sr", 0.9477, 0.6572, 0.914], ["O", 0.8491, 0.1698, 0.6125], ["O", 0.0781, 0.8865, 0.6883], ["O", 0.1506, 0.8225, 0.6147], ["Sr", 0.637, 0.3478, 0.7721], ["O", 0.3398, 0.664, 0.9636], ["O", 0.5896, 0.1689, 0.8683], ["Sr", 0.3544, 0.8475, 0.9332], ["O", 0.3155, 0.217, 0.6864], ["O", 0.6722, 0.8096, 0.9658], ["Si", 0.9863, 0.3024, 0.9517], ["O", 0.9524, 0.6241, 0.8473], ["Sr", 0.503, 0.8164, 0.6448], ["Si", 0.4486, 0.5022, 0.7531], ["O", 0.9834, 0.9877, 0.8237], ["O", 0.2023, 0.7797, 0.8911], ["O", 0.5146, 0.0416, 0.966], ["O", 0.8255, 0.0259, 0.8665], ["O", 0.9815, 0.4084, 0.8218], ["O", 0.6926, 0.3729, 0.6113], ["Sr", 0.2545, 0.0135, 0.648], ["O", 0.5745, 0.259, 0.7024], ["O", 0.9513, 0.3587, 0.6763], ["O", 0.7843, 0.3882, 0.901]]}, "structure_after_r2scan": {"lattice_angstrom": [[9.228, 5.328, 0.0], [-9.228, 5.328, 0.0], [0.0, 0.0, 47.404]], "sites_fractional": [["Si", 0.9976, 0.5021, 0.5762], ["Si", 0.1629, 0.8307, 0.5804], ["Si", 0.9998, 0.0009, 0.5763], ["Si", 0.1643, 0.332, 0.5774], ["Si", 0.3274, 0.6622, 0.5806], ["Si", 0.3343, 0.1698, 0.5797], ["Si", 0.5026, 0.5045, 0.5795], ["Si", 0.6695, 0.8344, 0.58], ["Si", 0.4959, 0.9985, 0.5813], ["Si", 0.6655, 0.3379, 0.5761], ["Si", 0.831, 0.6698, 0.5746], ["Si", 0.8326, 0.1659, 0.5763], ["C", 0.1652, 0.6668, 0.5652], ["C", 0.3315, 0.9998, 0.5667], ["C", 0.1668, 0.1676, 0.5647], ["C", 0.3311, 0.4985, 0.566], ["C", 0.4983, 0.8324, 0.5674], ["C", 0.4991, 0.3352, 0.565], ["C", 0.6654, 0.6694, 0.5641], ["C", 0.833, 0.0009, 0.5642], ["C", 0.6648, 0.167, 0.5664], ["C", 0.8324, 0.5018, 0.5629], ["C", 0.0003, 0.8356, 0.5647], ["C", 0.9989, 0.3347, 0.5647], ["Si", 0.1671, 0.6673, 0.5254], ["Si", 0.333, 0.9995, 0.5262], ["Si", 0.1673, 0.167, 0.5249], ["Si", 0.333, 0.4997, 0.5256], ["Si", 0.4993, 0.8329, 0.5264], ["Si", 0.4995, 0.3336, 0.5252], ["Si", 0.6657, 0.6672, 0.5249], ["Si", 0.8327, 0.9995, 0.5247], ["Si", 0.6655, 0.1659, 0.5253], ["Si", 0.833, 0.5003, 0.5239], ["Si", 0.0007, 0.8343, 0.5248], ["Si", 0.0004, 0.3339, 0.5246], ["C", 0.1667, 0.5, 0.5118], ["C", 0.3333, 0.8333, 0.5118], ["C", 0.1667, 1.0, 0.5118], ["C", 0.3333, 0.3333, 0.5118], ["C", 0.5, 0.6667, 0.5118], ["C", 0.5, 0.1667, 0.5118], ["C", 0.6667, 0.5, 0.5118], ["C", 0.8333, 0.8333, 0.5118], ["C", 0.6667, 1.0, 0.5118], ["C", 0.8333, 0.3333, 0.5118], ["C", 0.0, 0.6667, 0.5118], ["C", 0.0, 0.1667, 0.5118], ["Si", 0.1667, 0.5, 0.4719], ["Si", 0.3333, 0.8333, 0.4719], ["Si", 0.1667, 1.0, 0.4719], ["Si", 0.3333, 0.3333, 0.4719], ["Si", 0.5, 0.6667, 0.4719], ["Si", 0.5, 0.1667, 0.4719], ["Si", 0.6667, 0.5, 0.4719], ["Si", 0.8333, 0.8333, 0.4719], ["Si", 0.6667, 1.0, 0.4719], ["Si", 0.8333, 0.3333, 0.4719], ["Si", 0.0, 0.6667, 0.4719], ["Si", 0.0, 0.1667, 0.4719], ["C", 0.1667, 0.6667, 0.4586], ["C", 0.3333, 0.0, 0.4586], ["C", 0.1667, 0.1667, 0.4586], ["C", 0.3333, 0.5, 0.4586], ["C", 0.5, 0.8333, 0.4586], ["C", 0.5, 0.3333, 0.4586], ["C", 0.6667, 0.6667, 0.4586], ["C", 0.8333, 0.0, 0.4586], ["C", 0.6667, 0.1667, 0.4586], ["C", 0.8333, 0.5, 0.4586], ["C", 0.0, 0.8333, 0.4586], ["C", 0.0, 0.3333, 0.4586], ["Si", 0.1667, 0.6667, 0.4187], ["Si", 0.3333, 0.0, 0.4187], ["Si", 0.1667, 0.1667, 0.4187], ["Si", 0.3333, 0.5, 0.4187], ["Si", 0.5, 0.8333, 0.4187], ["Si", 0.5, 0.3333, 0.4187], ["Si", 0.6667, 0.6667, 0.4187], ["Si", 0.8333, 0.0, 0.4187], ["Si", 0.6667, 0.1667, 0.4187], ["Si", 0.8333, 0.5, 0.4187], ["Si", 0.0, 0.8333, 0.4187], ["Si", 0.0, 0.3333, 0.4187], ["C", 1.0, 0.5, 0.4056], ["C", 0.1667, 0.8333, 0.4056], ["C", 0.0, 0.0, 0.4056], ["C", 0.1667, 0.3333, 0.4056], ["C", 0.3333, 0.6667, 0.4056], ["C", 0.3333, 0.1667, 0.4056], ["C", 0.5, 0.5, 0.4056], ["C", 0.6667, 0.8333, 0.4056], ["C", 0.5, 1.0, 0.4056], ["C", 0.6667, 0.3333, 0.4056], ["C", 0.8333, 0.6667, 0.4056], ["C", 0.8333, 0.1667, 0.4056], ["Si", 1.0, 0.5, 0.3656], ["Si", 0.1667, 0.8333, 0.3656], ["Si", 0.0, 0.0, 0.3656], ["Si", 0.1667, 0.3333, 0.3656], ["Si", 0.3333, 0.6667, 0.3656], ["Si", 0.3333, 0.1667, 0.3656], ["Si", 0.5, 0.5, 0.3656], ["Si", 0.6667, 0.8333, 0.3656], ["Si", 0.5, 1.0, 0.3656], ["Si", 0.6667, 0.3333, 0.3656], ["Si", 0.8333, 0.6667, 0.3656], ["Si", 0.8333, 0.1667, 0.3656], ["C", 0.1667, 0.6667, 0.3523], ["C", 0.3333, 0.0, 0.3523], ["C", 0.1667, 0.1667, 0.3523], ["C", 0.3333, 0.5, 0.3523], ["C", 0.5, 0.8333, 0.3523], ["C", 0.5, 0.3333, 0.3523], ["C", 0.6667, 0.6667, 0.3523], ["C", 0.8333, 0.0, 0.3523], ["C", 0.6667, 0.1667, 0.3523], ["C", 0.8333, 0.5, 0.3523], ["C", 0.0, 0.8333, 0.3523], ["C", 0.0, 0.3333, 0.3523], ["H", 0.1667, 0.6667, 0.3298], ["H", 0.3333, 0.0, 0.3298], ["H", 0.1667, 0.1667, 0.3298], ["H", 0.3333, 0.5, 0.3298], ["H", 0.5, 0.8333, 0.3298], ["H", 0.5, 0.3333, 0.3298], ["H", 0.6667, 0.6667, 0.3298], ["H", 0.8333, 0.0, 0.3298], ["H", 0.6667, 0.1667, 0.3298], ["H", 0.8333, 0.5, 0.3298], ["H", 0.0, 0.8333, 0.3298], ["H", 0.0, 0.3333, 0.3298], ["Si", 0.0009, 0.4947, 0.9992], ["Si", 0.1668, 0.8332, 0.9971], ["Si", 0.9983, 0.9978, 0.9971], ["Si", 0.1648, 0.331, 0.0009], ["Si", 0.3316, 0.6623, 0.9972], ["Si", 0.3373, 0.1665, 0.0014], ["Si", 0.5015, 0.5003, 0.0007], ["Si", 0.6678, 0.8297, 0.0], ["Si", 0.5011, 0.0006, 0.0014], ["Si", 0.6692, 0.3338, 0.0015], ["Si", 0.8336, 0.6657, 0.0006], ["Si", 0.833, 0.1639, 0.0018], ["C", 0.1661, 0.6649, 0.0114], ["C", 0.3332, 0.998, 0.0135], ["C", 0.1678, 0.1645, 0.0121], ["C", 0.3334, 0.498, 0.0126], ["C", 0.5, 0.8316, 0.0116], ["C", 0.5022, 0.3346, 0.0138], ["C", 0.6671, 0.6651, 0.0143], ["C", 0.8327, 0.997, 0.0129], ["C", 0.6676, 0.1663, 0.0142], ["C", 0.8363, 0.4995, 0.0126], ["C", 0.0006, 0.8328, 0.012], ["C", 0.9997, 0.331, 0.0146], ["Si", 0.1664, 0.6663, 0.052], ["Si", 0.3325, 0.999, 0.0531], ["Si", 0.1666, 0.1658, 0.0526], ["Si", 0.3332, 0.4998, 0.0527], ["Si", 0.4997, 0.8328, 0.0525], ["Si", 0.5002, 0.3339, 0.0535], ["Si", 0.6668, 0.6667, 0.0535], ["Si", 0.8333, 0.9989, 0.0528], ["Si", 0.6668, 0.1665, 0.0537], ["Si", 0.8344, 0.5002, 0.053], ["Si", 0.0003, 0.8335, 0.0522], ["Si", 0.0002, 0.3334, 0.0536], ["C", 0.1667, 0.5, 0.0663], ["C", 0.3333, 0.8333, 0.0663], ["C", 0.1667, 1.0, 0.0663], ["C", 0.3333, 0.3333, 0.0663], ["C", 0.5, 0.6667, 0.0663], ["C", 0.5, 0.1667, 0.0663], ["C", 0.6667, 0.5, 0.0663], ["C", 0.8333, 0.8333, 0.0663], ["C", 0.6667, 1.0, 0.0663], ["C", 0.8333, 0.3333, 0.0663], ["C", 0.0, 0.6667, 0.0663], ["C", 0.0, 0.1667, 0.0663], ["Si", 0.1667, 0.5, 0.1062], ["Si", 0.3333, 0.8333, 0.1062], ["Si", 0.1667, 1.0, 0.1062], ["Si", 0.3333, 0.3333, 0.1062], ["Si", 0.5, 0.6667, 0.1062], ["Si", 0.5, 0.1667, 0.1062], ["Si", 0.6667, 0.5, 0.1062], ["Si", 0.8333, 0.8333, 0.1062], ["Si", 0.6667, 1.0, 0.1062], ["Si", 0.8333, 0.3333, 0.1062], ["Si", 0.0, 0.6667, 0.1062], ["Si", 0.0, 0.1667, 0.1062], ["C", 0.1667, 0.6667, 0.1195], ["C", 0.3333, 0.0, 0.1195], ["C", 0.1667, 0.1667, 0.1195], ["C", 0.3333, 0.5, 0.1195], ["C", 0.5, 0.8333, 0.1195], ["C", 0.5, 0.3333, 0.1195], ["C", 0.6667, 0.6667, 0.1195], ["C", 0.8333, 0.0, 0.1195], ["C", 0.6667, 0.1667, 0.1195], ["C", 0.8333, 0.5, 0.1195], ["C", 0.0, 0.8333, 0.1195], ["C", 0.0, 0.3333, 0.1195], ["Si", 0.1667, 0.6667, 0.1594], ["Si", 0.3333, 0.0, 0.1594], ["Si", 0.1667, 0.1667, 0.1594], ["Si", 0.3333, 0.5, 0.1594], ["Si", 0.5, 0.8333, 0.1594], ["Si", 0.5, 0.3333, 0.1594], ["Si", 0.6667, 0.6667, 0.1594], ["Si", 0.8333, 0.0, 0.1594], ["Si", 0.6667, 0.1667, 0.1594], ["Si", 0.8333, 0.5, 0.1594], ["Si", 0.0, 0.8333, 0.1594], ["Si", 0.0, 0.3333, 0.1594], ["C", 1.0, 0.5, 0.1725], ["C", 0.1667, 0.8333, 0.1725], ["C", 0.0, 0.0, 0.1725], ["C", 0.1667, 0.3333, 0.1725], ["C", 0.3333, 0.6667, 0.1725], ["C", 0.3333, 0.1667, 0.1725], ["C", 0.5, 0.5, 0.1725], ["C", 0.6667, 0.8333, 0.1725], ["C", 0.5, 1.0, 0.1725], ["C", 0.6667, 0.3333, 0.1725], ["C", 0.8333, 0.6667, 0.1725], ["C", 0.8333, 0.1667, 0.1725], ["Si", 1.0, 0.5, 0.2125], ["Si", 0.1667, 0.8333, 0.2125], ["Si", 0.0, 0.0, 0.2125], ["Si", 0.1667, 0.3333, 0.2125], ["Si", 0.3333, 0.6667, 0.2125], ["Si", 0.3333, 0.1667, 0.2125], ["Si", 0.5, 0.5, 0.2125], ["Si", 0.6667, 0.8333, 0.2125], ["Si", 0.5, 1.0, 0.2125], ["Si", 0.6667, 0.3333, 0.2125], ["Si", 0.8333, 0.6667, 0.2125], ["Si", 0.8333, 0.1667, 0.2125], ["C", 0.1667, 0.6667, 0.2258], ["C", 0.3333, 0.0, 0.2258], ["C", 0.1667, 0.1667, 0.2258], ["C", 0.3333, 0.5, 0.2258], ["C", 0.5, 0.8333, 0.2258], ["C", 0.5, 0.3333, 0.2258], ["C", 0.6667, 0.6667, 0.2258], ["C", 0.8333, 0.0, 0.2258], ["C", 0.6667, 0.1667, 0.2258], ["C", 0.8333, 0.5, 0.2258], ["C", 0.0, 0.8333, 0.2258], ["C", 0.0, 0.3333, 0.2258], ["H", 0.1667, 0.6667, 0.2483], ["H", 0.3333, 0.0, 0.2483], ["H", 0.1667, 0.1667, 0.2483], ["H", 0.3333, 0.5, 0.2483], ["H", 0.5, 0.8333, 0.2483], ["H", 0.5, 0.3333, 0.2483], ["H", 0.6667, 0.6667, 0.2483], ["H", 0.8333, 0.0, 0.2483], ["H", 0.6667, 0.1667, 0.2483], ["H", 0.8333, 0.5, 0.2483], ["H", 0.0, 0.8333, 0.2483], ["H", 0.0, 0.3333, 0.2483], ["O", 0.3346, 0.1382, 0.8583], ["O", 0.0836, 0.6965, 0.8072], ["O", 0.2343, 0.884, 0.7325], ["Sr", 0.1772, 0.0464, 0.9296], ["Sr", 0.2186, 0.4514, 0.8197], ["O", 0.007, 0.8809, 0.8986], ["O", 0.3699, 0.1754, 0.9663], ["Sr", 0.3508, 0.3712, 0.6454], ["O", 0.7109, 0.7853, 0.8348], ["O", 0.997, 0.2851, 0.9206], ["O", 0.4047, 0.9752, 0.8311], ["O", 0.8721, 0.4201, 0.7496], ["Sr", 0.6491, 0.536, 0.8391], ["O", 0.5005, 0.1587, 0.9206], ["O", 0.1769, 0.8467, 0.9633], ["O", 0.8387, 0.5345, 0.6556], ["O", 0.834, 0.6578, 0.6095], ["O", 0.3087, 0.6455, 0.6145], ["O", 0.5128, 0.5167, 0.6129], ["Sr", 0.0961, 0.4364, 0.7319], ["O", 0.9946, 0.0022, 0.9634], ["Sr", 0.5477, 0.8859, 0.8555], ["Si", 0.8307, 0.9576, 0.8372], ["O", 0.5589, 0.5443, 0.7744], ["O", 0.541, 0.47, 0.6917], ["Sr", 0.9572, 0.6989, 0.7665], ["Si", 0.0367, 0.0347, 0.7902], ["O", 0.6868, 0.6698, 0.9194], ["O", 0.987, 0.1802, 0.7134], ["Si", 0.4713, 0.1367, 0.8417], ["Si", 0.9029, 0.1788, 0.6855], ["O", 0.8076, 0.5279, 0.8016], ["Sr", 0.8395, 0.2202, 0.7852], ["O", 0.5408, 0.3641, 0.883], ["Si", 0.8324, 0.5172, 0.6227], ["O", 0.9908, 0.4611, 0.9645], ["Sr", 0.1248, 0.0629, 0.7291], ["O", 0.5542, 0.2653, 0.82], ["Si", 0.6672, 0.6572, 0.9523], ["O", 0.4937, 0.6317, 0.7276], ["O", 0.1773, 0.0207, 0.7823], ["Sr", 0.9192, 0.2985, 0.8731], ["Sr", 0.6565, 0.8283, 0.7806], ["O", 0.4107, 0.7127, 0.8947], ["Sr", 0.2971, 0.4724, 0.9221], ["O", 0.1653, 0.4777, 0.8779], ["Sr", 0.1341, 0.5809, 0.6541], ["O", 0.9752, 0.1274, 0.6582], ["O", 0.3345, 0.1825, 0.6136], ["Sr", 0.6867, 0.1942, 0.6443], ["O", 0.0541, 0.1921, 0.7838], ["O", 0.8431, 0.1748, 0.9671], ["O", 0.9687, 0.4973, 0.6114], ["Si", 0.3662, 0.295, 0.8721], ["O", 0.133, 0.3042, 0.6137], ["O", 0.5024, 0.0075, 0.616], ["O", 0.3576, 0.5629, 0.6772], ["Sr", 0.3187, 0.895, 0.7855], ["Si", 0.5082, 0.6096, 0.6937], ["Si", 0.2626, 0.6506, 0.8745], ["O", 0.3773, 0.3481, 0.7364], ["O", 0.6426, 0.7456, 0.6795], ["Si", 0.6086, 0.2668, 0.8945], ["O", 0.3171, 0.6872, 0.8419], ["O", 0.9084, 0.9088, 0.7695], ["O", 0.8086, 0.6539, 0.966], ["O", 0.7271, 0.0756, 0.6836], ["Si", 0.1738, 0.8066, 0.7019], ["O", 0.1404, 0.3275, 0.9663], ["Sr", 0.1166, 0.8669, 0.8537], ["O", 0.5708, 0.9928, 0.7649], ["Si", 0.448, 0.3117, 0.7081], ["O", 0.2927, 0.5132, 0.7668], ["O", 0.3771, 0.4042, 0.8483], ["O", 0.2711, 0.2614, 0.8998], ["O", 0.0803, 0.631, 0.705], ["Sr", 0.8505, 0.806, 0.6511], ["Si", 0.5159, 0.1772, 0.9544], ["Sr", 0.8135, 0.4561, 0.7035], ["O", 0.5194, 0.5164, 0.9655], ["O", 0.9994, 0.0168, 0.6121], ["Si", 0.9442, 0.5538, 0.822], ["O", 0.6926, 0.8438, 0.6137], ["Si", 0.9892, 0.1542, 0.6246], ["O", 0.6558, 0.3183, 0.9665], ["Sr", 0.8399, 0.9433, 0.9166], ["O", 0.7599, 0.0266, 0.8163], ["O", 0.313, 0.8469, 0.6802], ["Sr", 0.5188, 0.0024, 0.7185], ["Sr", 0.9182, 0.6319, 0.9088], ["O", 0.8512, 0.1649, 0.6121], ["O", 0.0735, 0.8682, 0.6875], ["O", 0.1459, 0.8178, 0.6142], ["Sr", 0.6148, 0.3463, 0.7731], ["O", 0.3324, 0.655, 0.9634], ["O", 0.5846, 0.1517, 0.8688], ["Sr", 0.3453, 0.8271, 0.9315], ["O", 0.3233, 0.199, 0.6875], ["O", 0.6699, 0.8052, 0.9652], ["Si", 0.9863, 0.3109, 0.9527], ["O", 0.9085, 0.5935, 0.8532], ["Sr", 0.5018, 0.8018, 0.6446], ["Si", 0.4271, 0.5079, 0.7534], ["O", 0.9899, 0.9897, 0.8244], ["O", 0.1851, 0.737, 0.8886], ["O", 0.5086, 0.0281, 0.9661], ["O", 0.8332, 0.0226, 0.8683], ["O", 0.9645, 0.4108, 0.8223], ["O", 0.6889, 0.367, 0.6114], ["Sr", 0.2619, 0.9968, 0.6477], ["O", 0.5607, 0.2619, 0.7182], ["O", 0.9378, 0.3409, 0.6766], ["O", 0.7707, 0.3594, 0.9036]]}, "definitions": "The barrier for holes is the channel's valence edge less the insulator's, and that for electrons is the insulator's conduction edge less the channel's. By our own rule, the glass's valence edge passes over one filled level for every 20 anions, which in oxides usually puts it 0.2 to 0.7 eV under the highest, and with nitrogen can put it further. Its conduction edge passes over up to as many empty levels that are spread over fewer than ten atoms.", "run_times": ["r²SCAN and HSE06 on the channel's crystal (8 atoms): 8 s on 16 vCPUs (Intel Xeon).", "melt, quench and vibrations of the glass with PET-MAD, 6 runs (108 atoms): 1,565 to 3,192 s each on 4 vCPUs (AMD EPYC).", "r²SCAN relaxation of the glass in the DFT code, 6 runs (108 atoms): 127 to 496 s each on 16 vCPUs (AMD EPYC, Intel Xeon).", "levels of the glass in the DFT code, once with HSE06 and twice with dielectric-dependent PBE0, 6 runs (108 atoms): 203 to 370 s each on 16 vCPUs (AMD EPYC, Intel Xeon).", "melt and quench of the insulator on the channel with PET-MAD, 10 runs (281 atoms): 1,185 to 1,636 s each on 16 vCPUs (AMD EPYC).", "r²SCAN relaxation of the stack in the DFT code, 10 runs (377 atoms): 220 to 976 s each on 16 vCPUs (Intel Xeon)."]}